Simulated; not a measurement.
{"formula": "Sr6SbAs2I3", "space_group": "C2/m", "property": "electric field gradients and quadrupole couplings", "method": {"name": "r²SCAN+rVV10", "program": "dft", "known_error": "In our tests on 74 crystals, 83 quadrupole couplings of various elements lay typically 10% from the measured ones, and within 25% four times in five, though small ones can be far off."}, "notes": ["The gradients are for atoms at rest. Vzz is the tensor's principal value of largest size. A coupling is the size of eQVzz/h, for the isotope's tabulated quadrupole moment Q (Stone, IAEA, INDC(NDS)-0833, 2021). A site's number counts its element's sites in the structure's order.", "Spin–orbit coupling is left out, which can move the gradients at and beside Sb and I. In our tests it moved some heavy elements' by next to nothing, and Bi's in Bi₂Se₃ by over half.", "The remaining notes are on the crystal's structure and ground state.", "The gap in r²SCAN+rVV10 is typically 20 to 30% too narrow, by our tests.", "With spin–orbit coupling a gap in r²SCAN+rVV10 is usually too narrow, so it needn't be nearer the real one than the gap without."], "caution": "Some of these results are doubtful; see the notes after them.", "structure": {"cell": {"a": 8.087, "b": 14.005, "c": 8.236, "beta": 109.11}, "sites": [["Sr", "4i", 0.2782, 0, 0.7963], ["Sr", "8j", 0.2411, 0.1731, 0.2039], ["Sb", "2a", 0, 0, 0], ["As", "4g", 0, 0.3333, 0], ["I", "2d", 0, 0.5, 0.5], ["I", "4h", 0, 0.1653, 0.5]], "relaxed_in": "r²SCAN+rVV10", "starting_structure": "a calculated one from the Alexandria database"}, "values": {"sites": {"Sr1": {"Vzz_1e21_V_per_m2": 3.2, "asymmetry": 0.11, "isotope": "87Sr", "quadrupole_coupling_size_MHz": 23.6, "highest_NQR_line_MHz": 3.93}, "Sr2": {"Vzz_1e21_V_per_m2": 3.28, "asymmetry": 0.11, "isotope": "87Sr", "quadrupole_coupling_size_MHz": 24.2, "highest_NQR_line_MHz": 4.03}, "Sb": {"Vzz_1e21_V_per_m2": 5.14, "asymmetry": 0.01, "isotope": "121Sb", "quadrupole_coupling_size_MHz": 67.5, "highest_NQR_line_MHz": 20.3}, "As": {"Vzz_1e21_V_per_m2": 3.77, "asymmetry": 0.01, "isotope": "75As", "quadrupole_coupling_size_MHz": 28.4, "highest_NQR_line_MHz": 14.2}, "I1": {"Vzz_1e21_V_per_m2": -3.04, "asymmetry": 0.63, "Vzz_axis": "at 87° to its shortest bond (to Sr)", "isotope": "127I", "quadrupole_coupling_size_MHz": 50.5, "highest_NQR_line_MHz": 14.2}, "I2": {"Vzz_1e21_V_per_m2": -1.85, "asymmetry": 0.96, "Vzz_axis": "at 56° to its shortest bond (to Sr)", "isotope": "127I", "quadrupole_coupling_size_MHz": 30.8, "highest_NQR_line_MHz": 8.19}}}, "ground_state": {"method": "r²SCAN+rVV10", "program": "dft", "energy_above_hull_meV_per_atom": 7, "magnetic_order": "none"}, "notes_on_the_results": {"notes": ["By Löwdin's projections, I1's p orbital along the axis of Vzz holds 1.78 electrons, and the two across it 1.77 each on average; I2's p orbital along the axis of Vzz holds 1.76 electrons, and the two across it 1.78 each on average. These counts move charge from anions to cations, so they compare only between sites with like neighbours, and to about 0.03 electron. In our tests an imbalance of under 0.2 electron followed the gradient poorly.", "Where the asymmetry is near 1, Vzz's sign and axis say little."]}, "run_times": {"this_property": ["r²SCAN+rVV10 single point with electric field gradients (12 atoms, 100 k-points): 21 s on 16 vCPUs (Intel Xeon).", "r²SCAN+rVV10 single point (12 atoms, 100 k-points): 14 s on 16 vCPUs (AMD EPYC).", "Together these used 9.3 vCPU-minutes."]}}